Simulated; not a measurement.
{"formula": "LiEu(SO4)2", "space_group": "P-4n2", "property": "magnetic ordering temperature, exchange couplings and magnons", "method": {"name": "r²SCAN+U (U = 5.4 eV on Eu) linear response, with a classical Monte Carlo", "program": "The DFT code and UppASD 6.0.2", "known_error": "Our tests had too few crystals with such spins to give its error."}, "notes": ["These values belong to the calculated collinear order, which may well not be the real one, and another order would have others.", "The spins are turned slightly, with all the electrons free to relax, and the energy is mapped on E = −Σ J e·e over pairs of unit vectors, so a positive J favours parallel spins.", "The response is on a k-mesh of 54 points, with 252 empty bands and a smearing of 0.05 eV.", "The Curie–Weiss temperature is much rougher than an ordering temperature, and can have the wrong sign where couplings compete.", "With the same couplings, quantum spins S would have mean-field and Curie–Weiss temperatures (S + 1)/S times as large as these classical ones.", "The model leaves out the spins' dipolar energy, which matters where they order at a few kelvin.", "With a U the couplings and magnons may still be too strong. Classical spins order too low, which can hide that in the temperature.", "The remaining notes are on the crystal's structure and ground state.", "r²SCAN puts Eu's filled 4f levels too high, which narrows the gap of a compound of divalent Eu or closes it, and its volume can be 5% too small. It also binds trivalent Eu too weakly, by about 0.6 eV for each Eu atom beyond its usual error, in our test against measurement.", "Beside the open 4f shell of trivalent Ce, Eu or Yb, the gap in r²SCAN usually opens at the 4f levels, and was 4 to 8 times too narrow in our tests on five oxides.", "r²SCAN can choose the wrong magnetic order, or give one to a crystal that really has none."], "caution": "Some of these results are doubtful; see the notes after them.", "values": {"curie_temperature_K": null}, "structure": {"cell": {"a": 7.599, "c": 6.142}, "sites": [["Li", "2c", 0, 0.5, 0.25], ["Eu", "2d", 0, 0.5, 0.75], ["S", "4f", 0.2214, 0.2786, 0.25], ["O", "8i", 0.0949, 0.798, 0.678], ["O", "8i", 0.097, 0.3248, 0.0702]], "relaxed_in": "r²SCAN", "starting_structure": "a measured one from the Crystallography Open Database"}, "ground_state": {"method": "r²SCAN", "program": "dft", "energy_above_hull_meV_per_atom": 128, "magnetic_order": "ferromagnetic", "kind_of_order_is_decided_in_this_method": false}, "notes_on_the_results": {"notes": ["None of the figures below is given as a value, since its Eu has the moment of the trivalent ion, whose real orbital moment cancels its spin, so that the real crystal may lack the model's spins on Eu.", "In this calculation it is an insulator. Its spins are Eu 6.00 μB, with what they induce around them.", "The chief couplings in meV, each with the first atom's number of such neighbours: Eu–Eu +0.01 (2 at 6.14 Å), +0.02 (8 at 6.19 Å).", "All of one atom's couplings add up to: Eu +0.15 meV. The model fades them out between 7 and 14 Å, and each sum is of the faded ones, though the chief couplings are given whole.", "In the model this order is stable against every small turn, so no spiral, canting or other order lies lower.", "In a classical Monte Carlo (UppASD) it orders at 0.45 K, against 0.58 K in mean field. The Curie–Weiss temperature is +0.58 K.", "Magnons, by UppASD's linear spin-wave theory without anisotropy: their band is 0.08 meV wide, and the stiffness D of ħω = Dq² is 0.32 meV Å². That is an exchange stiffness A of 0.00 pJ/m.", "In our tests this response put near neighbours' couplings up to about 4 meV too far in favour of the order that it started from. With couplings as weak as these, that can decide whether the order is stable, and raise its temperature and its magnons' energies and speeds.", "The remaining notes are on the crystal's structure and ground state.", "Its volume ends 9% larger than in the measured structure from which it began, which is beyond the usual error.", "The crystal's relaxation began in space group Pnn2 with 24 atoms in the primitive cell, and ended within 0.03 Å of the higher symmetry of space group P-4n2.", "Its Eu has a moment of about 6 μB, which marks it as trivalent, or nearly so. The real trivalent ion has no moment in its ground state, since its orbital moment, which is left out here, cancels its spin. r²SCAN also puts its one empty majority-spin 4f level at or just above the Fermi level, which closes any real gap or makes it far too narrow.", "The magnetic order is undecided, since the lowest states are too close to rank with confidence.", "The gap depends on the order: in r²SCAN and on the same k-points, another state, with opposed spins and no net moment, has a gap that is 0.06 eV wider."]}, "run_times": {"this_property": ["r²SCAN+U single point (24 atoms, 48 k-points, spin-polarised, light settings): 34 s on 4 vCPUs (AMD EPYC).", "r²SCAN+U single point with exchange couplings (24 atoms, 54 k-points, spin-polarised): 5.6 min on 16 vCPUs (AMD EPYC).", "UppASD, classical Heisenberg Monte Carlo temperature scan with the model's ground state and spin waves (2 spins and 60 couplings per cell, supercells of some thousands of spins): 26 s on 16 vCPUs (AMD EPYC).", "Together these used 99 vCPU-minutes."]}}